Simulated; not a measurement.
{"formula": "AgTaTeO6", "space_group": "P-31c", "property": "lattice thermal conductivity", "of": {"temperature_K": 600}, "method": {"name": "the phonons' Boltzmann equation with three-phonon, four-phonon and isotope scattering, and wave-like tunnelling between branches, on forces from r²SCAN", "program": "The DFT code, phono3py 4.13 and FourPhonon 1.3, with our own scripts for the force constants", "known_error": "In our test of r²SCAN near 300 K on 7 crystals with such strongly damped phonons, it was typically a factor of 1.4 from the measured value, and mostly too low."}, "notes": ["The crystal is taken as perfectly ordered, and any mixing of its elements on one kind of site, as in a solid solution, would usually lower the conductivity, and greatly if their masses differ widely.", "The conductivity is a mean over directions, for the perfect lattice as it is at 0 K, whether or not that survives to this temperature.", "The force constants were fitted to the forces in 78 randomly displaced supercells, with Born charges found by perturbation theory with r²SCAN.", "The strongest bonds set the cubic forces' share, which says little of a loosely held atom.", "The carriers' medians are weighted by the heat that each mode carries, and that of the free path needn't be the product of the other two. These medians follow whichever modes still carry the heat, so more scattering can raise them.", "The carriers' speed along a direction is only its part that way, and the figures that name no direction are of the mean.", "Branches are counted from the lowest at each wavevector.", "The phonons' mesh has 405 wavevectors, and a listed mode's share of the heat is that of all its equivalent wavevectors together. The modes nearest Γ also stand for the longer waves that the mesh misses, so their shares, and those of the lowest frequencies, depend on the mesh. The four-phonon rates are sampled at random, so the lifetime and share of a mode that is scattered mostly that way can be far off.", "Tunnelling between branches is in the conductivity, and is left out of the shares of the heat and of the medians.", "Wavevectors q are in the reciprocal axes of the conventional cell.", "The values leave out spin–orbit coupling.", "The remaining notes are on the crystal's structure and ground state.", "r²SCAN puts Cu's and Ag's filled d levels too high, so such a compound's gap is typically 0.8 to 1.5 eV too narrow, and can close."], "caution": "Some of these results are doubtful; see the notes after them.", "structure": {"cell": {"a": 5.292, "c": 10.195}, "sites": [["Ag", "2b", 0, 0, 0], ["Ta", "2c", "1/3", "2/3", 0.25], ["Te", "2d", "2/3", "1/3", 0.25], ["O", "12i", 0.0089, 0.3876, 0.6446]], "relaxed_in": "r²SCAN", "starting_structure": "a calculated one from the Alexandria database"}, "values": {"conductivity_W_per_m_K": 1.2, "conductivity_by_axis_W_per_m_K": {"a": 1.6, "b": 1.6, "c": 0.54}, "isotopically_pure_conductivity_W_per_m_K": 1.2, "conductivity_in_100_nm_grains_W_per_m_K": 1.2, "conductivity_by_axis_within_one_100_nm_grain_W_per_m_K": {"a": 1.5, "b": 1.5, "c": 0.51}, "frequency_below_which_heat_is_carried_in_100_nm_grains_cm-1": {"50%": 70, "90%": 273}, "percent_of_heat_by_the_lowest_three_branches_in_100_nm_grains": 25, "lattice_thermal_diffusivity_mm2_per_s": 0.44, "isochoric_heat_capacity_MJ_per_m3_K": 2.78, "heat_carriers": {"median_free_path_nm": 3.2, "median_speed_km_per_s": 2.1, "median_lifetime_ps": 1.4, "percent_of_heat_capacity_that_carries_half_the_heat": 2.7}, "heat_carriers_along_the_best_direction": {"median_speed_km_per_s": 1.9, "median_lifetime_ps": 1.3, "percent_of_heat_capacity_that_carries_half_the_heat": 1.5}, "heat_carriers_along_the_worst_direction": {"median_speed_km_per_s": 1.2, "median_lifetime_ps": 2.8, "percent_of_heat_capacity_that_carries_half_the_heat": 0.47}, "frequency_below_which_heat_is_carried_cm-1": {"50%": 61, "90%": 268}, "percent_of_heat_by_frequency_cm-1": {"0 to 50": 37, "50 to 100": 22, "100 to 150": 14, "150 to 200": 8, "200 to 250": 6, "250 to 300": 4, "300 to 350": 2, "350 to 400": 1, "400 to 450": 0, "450 to 500": 1, "over 500": 5}, "percent_of_heat_by_branch": {"1": 7, "2": 10, "3": 9, "4": 19, "5": 4, "6": 3, "7 to 54": 48}, "modes_that_carry_the_most_heat": [{"branch": 4, "at": "q = (1/9, 0, 0)", "equivalent_wavevectors": 6, "frequency_cm-1": 45, "speed_km_per_s": 5.2, "lifetime_ps": 4.2, "percent_of_heat": 6.2}, {"branch": 4, "at": "q = (1/9, 0, 1/5)", "equivalent_wavevectors": 12, "frequency_cm-1": 46, "speed_km_per_s": 4.3, "lifetime_ps": 2.8, "percent_of_heat": 4.8}, {"branch": 1, "at": "q = (1/9, 0, 1/5)", "equivalent_wavevectors": 12, "frequency_cm-1": 19, "speed_km_per_s": 2.0, "lifetime_ps": 7.3, "percent_of_heat": 2.5}, {"branch": 6, "at": "q = (1/9, 0, 2/5)", "equivalent_wavevectors": 12, "frequency_cm-1": 56, "speed_km_per_s": 2.7, "lifetime_ps": 3.8, "percent_of_heat": 1.8}, {"branch": 5, "at": "q = (1/9, 0, 2/5)", "equivalent_wavevectors": 12, "frequency_cm-1": 50, "speed_km_per_s": 4.1, "lifetime_ps": 1.5, "percent_of_heat": 1.7}, {"branch": 2, "at": "q = (1/9, 0, 1/5)", "equivalent_wavevectors": 12, "frequency_cm-1": 20, "speed_km_per_s": 2.0, "lifetime_ps": 4.5, "percent_of_heat": 1.6}, {"branch": 2, "at": "q = (1/9, 0, 0)", "equivalent_wavevectors": 6, "frequency_cm-1": 18, "speed_km_per_s": 2.2, "lifetime_ps": 6.0, "percent_of_heat": 1.6}, {"branch": 3, "at": "q = (0, 0, 1/5)", "equivalent_wavevectors": 2, "frequency_cm-1": 19, "speed_km_per_s": 2.9, "lifetime_ps": 12, "percent_of_heat": 1.5}], "heat_capacity_weighted_anharmonic_linewidth_percent_of_frequency": 6.9, "that_linewidth_without_four_phonon_scattering_percent": 4.2, "cubic_forces_at_classical_thermal_displacements_percent_of_harmonic": 20, "four_phonon_percent_of_heat_carrying_phonons_scattering": 24, "tunnelling_percent_of_conductivity": 31}, "ground_state": {"method": "r²SCAN", "program": "dft", "energy_above_hull_meV_per_atom": 36, "magnetic_order": "none"}, "notes_on_the_results": {"notes": ["The conductivity would be 32% higher without four-phonon scattering, and unchanged in the relaxation-time approximation.", "Our own correction for the longest sound waves, which phono3py's mesh samples poorly, gives 6% of the conductivity.", "The grains' walls are taken to scatter every phonon. The conductivity in grains includes 0.38 W/(m K) of tunnelling, which was calculated again with the walls' scattering added to the modes' widths. The values by axis within one grain include tunnelling.", "Tunnelling isn't calculated again for the mean values without four-phonon scattering and with one isotope of each element, but is held at 0.38 W/(m K).", "By the fitted force constants, the lowest optical mode at Γ is 28 cm⁻¹, moving the atoms mostly perpendicular to c, with 45% of its kinetic energy on Ta, 31% on Te and 24% on O; and the lowest mode of the waves that double the cell, at A, is 19 cm⁻¹, moving the atoms mostly perpendicular to c, with 38% of its kinetic energy on Ta, 27% on Te, 20% on O and 15% on Ag. Under 40 cm⁻¹ the fit can be off by tens of cm⁻¹, and can hide a weak instability. A mode can be low because its atoms are heavy, so these shares needn't show which atom is held most loosely.", "At 600 K its phonons are strongly damped. Heat then also shifts their frequencies, which is left out, and can change the value by a third or more.", "A separate calculation of its harmonic spectrum, by frozen waves, found no imaginary mode at its own wavevectors."]}, "run_times": {"this_property": ["Drawing of randomly displaced supercells: 2 s on 4 vCPUs (AMD EPYC).", "r²SCAN single point, 82 runs: from 8 s (54 atoms, 2×2×2 k-mesh) to 38 s (90 atoms, 12 k-points) on 16 vCPUs (AMD EPYC), summing to 22 min.", "r²SCAN DFPT permittivity and Born charges with their ground state (18 atoms, 108 k-points, further k-points of its own for the field's response): 44 s on 16 vCPUs (AMD EPYC).", "phono3py and FourPhonon, phonon Boltzmann transport with three-phonon scattering and randomly sampled four-phonon processes, after a fit of force constants to given forces (18 atoms, 405 three-phonon q-points): 4.3 min on 16 vCPUs (AMD EPYC).", "Together these used 7.3 vCPU-hours."]}}